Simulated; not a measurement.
{"formula": "La2ZnGa3", "space_group": "Fmmm", "property": "Bader charges", "method": {"name": "r²SCAN, with Bader's analysis of the density", "program": "our DFT code", "known_error": "In our tests on over 100 crystals, our DFT code's and VASP's mean charges of an element differed by 0.01 e in the median, and by about 0.3 e at most, in perchlorates, where our DFT code's match a calculation with all the electrons."}, "notes": ["A Bader charge is not an oxidation state: in a salt it's usually smaller, and in an alloy it also counts how the atoms share the space.", "Our own script averages the atoms' charges, and gives any maximum of the density on a bond between two like atoms of a non-metal or metalloid to those atoms.", "Electrons between the atoms, as in an electride, count as an atom's unless the density has a maximum there."], "caution": "The crystal's structure or ground state is in some doubt; see the notes after the results.", "values": {"mean_charges_e": {"La": 1.48, "Zn": -0.53, "Ga": -0.81}, "mean_basin_volumes_Å3": {"La": 24.4, "Zn": 21.4, "Ga": 24.5}}, "structure": {"cell": {"a": 8.858, "b": 8.661, "c": 14.965}, "sites": [["La", "8f", 0.25, 0.25, 0.25], ["La", "8g", 0.2513, 0, 0], ["Zn", "8i", 0, 0, 0.1668], ["Ga", "8i", 0, 0, 0.3331], ["Ga", "16m", 0, 0.2506, 0.4165]], "relaxed_in": "r²SCAN", "starting_structure": "a calculated one from the Alexandria database"}, "ground_state": {"method": "r²SCAN", "program": "our DFT code", "energy_above_hull_meV_per_atom": 17, "magnetic_order": "ferromagnetic"}, "notes_on_the_results": {"notes": ["The remaining notes are on the crystal's structure and ground state.", "DFT often gives a metal weak moments that the real one lacks, so this one's may not be real."]}, "run_times": {"this_property": ["Our DFT code, r²SCAN single point with Bader charges (12 atoms, 360 k-points, spin-polarised): 66 s on 16 vCPUs (AMD EPYC)."]}}